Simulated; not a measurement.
{"material": "amorphous Ta₀.₈B₀.₂O₂.₃ on Si₃Ge", "family": "amorphous insulators on silicon, germanium and other cubic channels", "design": {"channel": "Si3Ge", "host": "Ta", "guest": "B", "share": 0.2, "nitrogen": 0}, "what": "one cell of amorphous Ta₀.₈B₀.₂O₂.₃", "formula": "Ta24B6O69", "method": "Quenched from the melt with the learned potential PET-MAD, which also gave the vibrations, and relaxed with its cell in r²SCAN (our DFT code). The gap with vibrations is from one snapshot, so its difference from the gap at rest is noisy. A gap is at Γ. It passes over one filled level for every 20 anions, and up to as many empty ones that are spread over fewer than ten atoms. The optical permittivity is from r²SCAN in VASP.", "check_against_measurements": {"summary": "This method failed its check, against internal photoemission from one group on 12 channels and photoemission from seven groups on silicon. Between channels, a change in the insulator's conduction edge over the channel's valence edge was 0.68 eV off (root mean square), where 0.5 was allowed and predicting no change gives 0.70. A change of insulator was 0.69 eV off for electrons, against 0.64, and 0.87 for holes, against 0.92. Without silica, both were about twice as far off as predicting no change. Against internal photoemission, the conduction edges of insulators other than silica lay 0.5 eV too low on silicon, on average, and 0.5 eV too high on germanium. Barriers for holes were 0.7 eV too high on average, and Al₂O₃'s and HfO₂'s on silicon 0.9 to 2.3 eV too high. Nine of the alloy channels weren't compared, SiGe among them. The channel's gap, which the barrier for electrons subtracts, is unchecked, as are the density, the permittivity and the bonds.", "properties": {}}, "caveats": ["By our own rule, a cell is partly crystallised if its cations' strongest Bragg peak is over half a perfect crystal's. Glassy ones have 0.15 to 0.4 of it, and some lie between.", "The hybrid's gaps of these glasses can miss those of real films by about 2 eV either way. Silica's is 9.9 eV against a measured 8.9 (Afanas'ev and Stesmans, 2000)."], "quench_ps": 14.4, "partly_crystallised": false, "density_g_cm3": 5.947, "optical_permittivity_zz": 3.549, "gap_ev": {"r2scan": 4.009, "hse06": 5.133, "dielectric_dependent_pbe0": 6.211, "dielectric_dependent_pbe0_with_vibrations": 5.986}, "cations": {"B": {"anions_around": 3.0, "median_bond_angstrom": 1.366}, "Ta": {"anions_around": 5.667, "median_bond_angstrom": 1.955}}, "largest_force_left_ev_angstrom": 0.039, "structure_from_learned_potential": {"lattice_angstrom": [[11.598, 0.0, 0.0], [0.0, 11.598, 0.0], [0.0, 0.0, 11.598]], "sites_fractional": [["O", 0.3805, 0.9929, 0.0806], ["O", 0.872, 0.7793, 0.9723], ["O", 0.1887, 0.1637, 0.7361], ["B", 0.2829, 0.1047, 0.7728], ["B", 0.1926, 0.3605, 0.235], ["O", 0.1313, 0.9275, 0.2911], ["Ta", 0.0145, 0.8627, 0.9179], ["Ta", 0.683, 0.8034, 0.9599], ["O", 0.2578, 0.4268, 0.8613], ["O", 0.1552, 0.373, 0.6282], ["Ta", 0.9009, 0.0805, 0.7115], ["O", 0.6006, 0.1639, 0.6937], ["O", 0.1996, 0.0523, 0.5129], ["Ta", 0.202, 0.9125, 0.441], ["O", 0.8968, 0.2293, 0.78], ["O", 0.8388, 0.5839, 0.167], ["O", 0.5388, 0.7532, 0.434], ["O", 0.8729, 0.527, 0.9219], ["O", 0.4235, 0.365, 0.7112], ["O", 0.5255, 0.0086, 0.8591], ["Ta", 0.395, 0.923, 0.9215], ["Ta", 0.1525, 0.2071, 0.5763], ["O", 0.528, 0.2624, 0.4862], ["O", 0.6766, 0.6438, 0.0102], ["O", 0.5085, 0.6441, 0.1988], ["O", 0.7725, 0.7486, 0.5441], ["O", 0.5168, 0.3485, 0.275], ["O", 0.6524, 0.5066, 0.299], ["Ta", 0.9325, 0.6181, 0.038], ["O", 0.2893, 0.0443, 0.8721], ["Ta", 0.8052, 0.0913, 0.0175], ["O", 0.2924, 0.7587, 0.2037], ["B", 0.599, 0.4223, 0.2392], ["O", 0.5692, 0.9188, 0.625], ["B", 0.2822, 0.5606, 0.4618], ["Ta", 0.6456, 0.8424, 0.5072], ["Ta", 0.4324, 0.0018, 0.2301], ["O", 0.003, 0.1354, 0.5992], ["O", 0.3698, 0.1405, 0.3065], ["Ta", 0.4259, 0.7355, 0.2988], ["O", 0.3547, 0.6199, 0.7506], ["O", 0.0963, 0.2533, 0.4286], ["Ta", 0.4641, 0.2318, 0.6348], ["Ta", 0.7067, 0.952, 0.228], ["Ta", 0.1969, 0.7365, 0.0736], ["Ta", 0.9043, 0.3851, 0.8286], ["O", 0.3388, 0.4969, 0.5429], ["O", 0.3663, 0.8524, 0.7704], ["O", 0.6318, 0.4258, 0.1191], ["O", 0.6376, 0.1871, 0.0009], ["O", 0.8468, 0.2622, 0.02], ["O", 0.2575, 0.8035, 0.562], ["O", 0.0377, 0.5036, 0.0765], ["O", 0.7668, 0.0653, 0.8482], ["O", 0.0817, 0.3751, 0.2697], ["O", 0.5775, 0.0697, 0.23], ["Ta", 0.6786, 0.6234, 0.1753], ["B", 0.0522, 0.3505, 0.3816], ["O", 0.1649, 0.5629, 0.4586], ["O", 0.3056, 0.7895, 0.9696], ["Ta", 0.2531, 0.7527, 0.7148], ["O", 0.3458, 0.6256, 0.3865], ["O", 0.7785, 0.0131, 0.6328], ["O", 0.0651, 0.6949, 0.958], ["O", 0.6873, 0.9463, 0.3952], ["O", 0.3204, 0.2435, 0.5233], ["O", 0.7258, 0.3767, 0.8529], ["O", 0.3786, 0.1093, 0.7004], ["O", 0.6945, 0.8471, 0.8093], ["O", 0.9429, 0.453, 0.6927], ["O", 0.7849, 0.0926, 0.179], ["O", 0.9353, 0.0057, 0.9961], ["O", 0.8907, 0.7173, 0.3791], ["O", 0.7092, 0.9439, 0.0495], ["O", 0.9769, 0.9636, 0.7862], ["O", 0.1271, 0.8143, 0.7915], ["O", 0.9875, 0.4215, 0.4492], ["Ta", 0.9955, 0.8259, 0.3027], ["Ta", 0.4038, 0.2785, 0.3744], ["O", 0.2166, 0.3401, 0.1194], ["O", 0.044, 0.728, 0.1794], ["O", 0.1574, 0.5904, 0.6829], ["O", 0.5267, 0.8671, 0.2332], ["Ta", 0.2924, 0.4774, 0.7065], ["O", 0.0459, 0.3702, 0.9041], ["Ta", 0.7002, 0.3275, 0.0011], ["Ta", 0.6409, 0.0116, 0.7485], ["O", 0.9431, 0.6399, 0.5598], ["B", 0.8703, 0.7023, 0.4923], ["O", 0.7124, 0.776, 0.2043], ["O", 0.8741, 0.9196, 0.2607], ["O", 0.5264, 0.8236, 0.9755], ["O", 0.2817, 0.3696, 0.3121], ["Ta", 0.0471, 0.5172, 0.5707], ["O", 0.3553, 0.9051, 0.3586], ["O", 0.2394, 0.5783, 0.0461], ["O", 0.0575, 0.8351, 0.4616], ["Ta", 0.1682, 0.4378, 0.9992], ["O", 0.1221, 0.8907, 0.0293]]}, "structure_after_r2scan": {"lattice_angstrom": [[11.578, -0.221, -0.099], [-0.221, 11.537, -0.192], [-0.099, -0.192, 11.53]], "sites_fractional": [["O", 0.3827, 0.9962, 0.0886], ["O", 0.8671, 0.7747, 0.97], ["O", 0.1876, 0.1649, 0.7418], ["B", 0.2824, 0.1112, 0.782], ["B", 0.1928, 0.3547, 0.2334], ["O", 0.1395, 0.9201, 0.2919], ["Ta", 0.0097, 0.8605, 0.9185], ["Ta", 0.6743, 0.8005, 0.965], ["O", 0.256, 0.4295, 0.861], ["O", 0.1544, 0.3707, 0.6282], ["Ta", 0.8985, 0.0686, 0.705], ["O", 0.603, 0.1618, 0.6929], ["O", 0.209, 0.049, 0.5198], ["Ta", 0.2064, 0.9082, 0.4457], ["O", 0.8982, 0.2262, 0.7618], ["O", 0.8321, 0.5934, 0.1645], ["O", 0.5565, 0.7612, 0.4343], ["O", 0.8626, 0.5154, 0.9268], ["O", 0.4319, 0.3767, 0.7198], ["O", 0.523, 0.0149, 0.8643], ["Ta", 0.3908, 0.9283, 0.9262], ["Ta", 0.154, 0.2021, 0.5802], ["O", 0.5307, 0.278, 0.4958], ["O", 0.6575, 0.6347, 1.0], ["O", 0.507, 0.6443, 0.2048], ["O", 0.7812, 0.7485, 0.5517], ["O", 0.518, 0.3485, 0.2771], ["O", 0.6547, 0.5126, 0.2952], ["Ta", 0.9321, 0.6155, 0.039], ["O", 0.287, 0.0487, 0.8795], ["Ta", 0.8092, 0.0954, 0.0159], ["O", 0.3006, 0.7607, 0.2038], ["B", 0.5998, 0.4228, 0.2379], ["O", 0.5639, 0.918, 0.6237], ["B", 0.2834, 0.5586, 0.4633], ["Ta", 0.666, 0.8548, 0.515], ["Ta", 0.4393, 0.0042, 0.2387], ["O", 0.006, 0.1189, 0.5952], ["O", 0.3772, 0.1408, 0.3182], ["Ta", 0.4329, 0.7392, 0.309], ["O", 0.3536, 0.6247, 0.754], ["O", 0.1001, 0.2399, 0.4283], ["Ta", 0.4691, 0.2404, 0.6434], ["Ta", 0.7112, 0.9578, 0.2242], ["Ta", 0.1954, 0.742, 0.0786], ["Ta", 0.8984, 0.381, 0.8191], ["O", 0.3406, 0.494, 0.5416], ["O", 0.3639, 0.8587, 0.7711], ["O", 0.6294, 0.4243, 0.1163], ["O", 0.6413, 0.1857, 0.9989], ["O", 0.8495, 0.2689, 0.0127], ["O", 0.2517, 0.7974, 0.5638], ["O", 0.0338, 0.5013, 0.0781], ["O", 0.7714, 0.0671, 0.8409], ["O", 0.0816, 0.3582, 0.2683], ["O", 0.5855, 0.0754, 0.2354], ["Ta", 0.6709, 0.6226, 0.1643], ["B", 0.0542, 0.3336, 0.3805], ["O", 0.1658, 0.5552, 0.4565], ["O", 0.2964, 0.794, 0.9671], ["Ta", 0.2483, 0.7517, 0.718], ["O", 0.3469, 0.6309, 0.3935], ["O", 0.7733, 0.992, 0.6243], ["O", 0.0608, 0.6935, 0.9569], ["O", 0.7032, 0.9474, 0.3921], ["O", 0.3243, 0.2449, 0.5328], ["O", 0.721, 0.3624, 0.8402], ["O", 0.3803, 0.123, 0.7156], ["O", 0.6842, 0.8495, 0.8157], ["O", 0.9374, 0.4568, 0.6881], ["O", 0.7936, 0.0997, 0.179], ["O", 0.9353, 0.0082, 0.9933], ["O", 0.8809, 0.724, 0.3746], ["O", 0.7065, 0.9542, 0.0435], ["O", 0.9734, 0.9583, 0.7839], ["O", 0.1222, 0.8123, 0.7923], ["O", 0.9876, 0.4037, 0.4474], ["Ta", 0.9928, 0.8277, 0.3009], ["Ta", 0.406, 0.2858, 0.3826], ["O", 0.2155, 0.3434, 0.1161], ["O", 0.042, 0.7242, 0.1795], ["O", 0.1576, 0.5871, 0.6818], ["O", 0.5325, 0.8709, 0.2381], ["Ta", 0.2948, 0.4773, 0.7081], ["O", 0.0409, 0.3733, 0.8964], ["Ta", 0.7019, 0.3292, 0.9941], ["Ta", 0.6332, 0.0102, 0.7521], ["O", 0.9458, 0.6329, 0.543], ["B", 0.87, 0.7019, 0.489], ["O", 0.7065, 0.7841, 0.1689], ["O", 0.8781, 0.9208, 0.2501], ["O", 0.5196, 0.8273, 0.9776], ["O", 0.2826, 0.3657, 0.3125], ["Ta", 0.0447, 0.5117, 0.566], ["O", 0.3637, 0.9052, 0.3681], ["O", 0.2346, 0.584, 0.0457], ["O", 0.0526, 0.8428, 0.4627], ["Ta", 0.1644, 0.4391, 0.9982], ["O", 0.1164, 0.8921, 0.0351]]}, "run_times": ["r²SCAN and HSE06 on the channel's crystal in our DFT code (8 atoms): 120 s on 16 vCPUs (Intel Xeon).", "melt, quench and vibrations of the glass with PET-MAD, 6 runs (99 atoms): 1,955 to 2,280 s each on 4 vCPUs (AMD EPYC).", "r²SCAN relaxation of the glass in our DFT code, 6 runs (99 atoms): 195 to 463 s each on 16 vCPUs (AMD EPYC).", "levels of the glass in our DFT code, once with HSE06 and twice with dielectric-dependent PBE0, 6 runs (99 atoms): 195 to 840 s each on 16 vCPUs (AMD EPYC, Intel Xeon).", "melt and quench of the insulator on the channel with PET-MAD, 10 runs (216 atoms): 594 to 1,890 s each on 16 vCPUs (AMD EPYC, Intel Xeon).", "r²SCAN relaxation of the stack in our DFT code, 10 runs (216 atoms): 143 to 432 s each on 16 vCPUs (AMD EPYC, Intel Xeon)."]}